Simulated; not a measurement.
{"formula": "Zr3Rh2In3", "space_group": "P-62m", "property": "orbital make-up of the electronic states", "method": {"name": "r²SCAN, with Löwdin's projections of the states", "program": "our DFT code", "known_error": "In our tests on 61 crystals, our DFT code and VASP agreed within 0.05 eV on a centre and 1 point on a share nine times in ten, but another choice of orbitals often changes a share by 10 to 60% of itself, and typically moves a centre by 0.1 eV, or by 0.3 for an early metal's d and 0.7 for a metal's p."}, "notes": ["Our DFT code projects the states on free atoms' orbitals, made orthogonal by Löwdin's method, and our own script averages over energy, so counts and shares are approximate.", "A shell's centre is the mean energy of the middle 80% of its filled states, over all its element's atoms, and its marks are the means around their 10% and 90% points. Its count includes its share of the bonds, so a formally empty shell has one too.", "Energies are from the Fermi level, and states are counted down to −12 eV, or −17 for Zr 4d, In 5s and In 5p. A shell may have gaps between its marks, so its centre is a mean and needn't be a level. Weight in a distant band can pull a mark far out, and the centre too.", "Densities of states are of both spins, and are converged to about 5%, except beside narrow peaks and in dips. Those at the Fermi level are averaged over about 0.1 eV, so beside a steep edge they take in its tail.", "The rest of the states lies in shells that aren't named, such as most elements' outer s, or in no orbital, as between the atoms. Most metals' empty p shells aren't projected on, so their neighbours' counts and shares take in part of that weight.", "These states are calculated without spin–orbit coupling, which would split In 5p."], "structure": {"cell": {"a": 7.439, "c": 3.344}, "sites": [["Zr", "3f", 0.4235, 0, 0], ["Rh", "2d", "1/3", "2/3", 0.5], ["In", "3g", 0.7673, 0, 0.5]], "relaxed_in": "r²SCAN", "starting_structure": "a calculated one, made by putting other elements into a structure from the Materials Project or the Crystallography Open Database and relaxing it with the learned potential PET-OMat"}, "values": {"filled_shells": {"Zr 4d": {"electrons_per_atom": 3.0, "centre_eV": -2.37, "lower_mark_eV": -4.9, "upper_mark_eV": -0.4}, "Rh 4d": {"electrons_per_atom": 8.3, "centre_eV": -2.97, "lower_mark_eV": -4.1, "upper_mark_eV": -1.5}, "In 5s": {"electrons_per_atom": 1.1, "centre_eV": -6.08, "lower_mark_eV": -8.4, "upper_mark_eV": -2.2}, "In 5p": {"electrons_per_atom": 2.3, "centre_eV": -2.82, "lower_mark_eV": -6.4, "upper_mark_eV": -0.5}}, "states_at_the_fermi_level_per_eV_per_atom": 0.37, "mean_states_per_eV_per_atom_in_ranges_from_the_fermi_level": {"−1.5 to 0 eV": 0.64, "−0.3 to 0 eV": 0.53, "0 to 0.3 eV": 0.35, "0 to 1.5 eV": 0.55}, "shares_at_the_fermi_level_percent": {"Zr 4d": 50, "In 5p": 21, "Rh 4d": 19, "In 5s": 2, "the rest": 8}, "states_at_the_fermi_level_per_eV_per_atom_of_its_element": {"Zr 4d": 0.48, "Rh 4d": 0.27, "In 5s": 0.019, "In 5p": 0.21}}, "ground_state": {"method": "r²SCAN", "program": "our DFT code", "energy_above_hull_meV_per_atom": 0, "magnetic_order": "none"}, "notes_on_the_results": {"notes": ["Within 1.5 eV of the Fermi level the density of states, per eV and atom and averaged over about 0.1 eV, is highest (1.06) at the upper end of that range. Within 1.5 eV of the Fermi level it is lowest (0.27) at +1.20 eV."]}, "run_times": {"this_property": ["Our DFT code, r²SCAN single point with density of states (8 atoms, 396 k-points, 2,000-point k-mesh for the density of states): 60 s on 4 vCPUs (AMD EPYC)."]}}